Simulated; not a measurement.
{"formula": "InSbSe2", "space_group": "R-3m", "property": "surface energy and work function", "of": {"face": "(1 0 -1 1)", "termination": "half a plane of In, with Se at 0.87 Å beneath it as cut"}, "method": {"name": "r²SCAN+rVV10 on a slab", "program": "dft", "known_error": "In our r²SCAN tests, work functions were 0.2 eV too low on average and up to 0.7 (37 faces of 16 crystals), and five elements' mean surface energies within 21% of measurement; compounds' are untested."}, "notes": ["The surface stress is rough: in our test on one face of a metal, it went from 0.8 to 1.9 N/m with the mesh and the thickness.", "The cut leaves half of one plane on each side, and a face that ends in a whole plane can have very different values.", "The cut breaks 10.0 In–Se (3.06 Å) and 6.7 Sb–Se (2.92 Å) bonds per nm², for the two new faces together.", "The slab is bare and stoichiometric. A learned potential (PET-OMat) chose its cut and starting positions, from which r²SCAN+rVV10 relaxed it. A reconstruction may have been missed, and no other thickness was tried.", "The values leave out spin–orbit coupling."], "caution": "Some of these results are doubtful; see the notes after them.", "values": {"surface_energy_J_per_m2": 0.4, "work_function_eV": null, "tensile_surface_stress_averaged_over_directions_N_per_m": -0.1, "outer_atoms_move_out_from_slab_middle_A": {"In": -0.04}}, "structure": {"cell": {"a": 4.182, "c": 21.112}, "sites": [["In", "3a", 0, 0, 0], ["Sb", "3b", 0, 0, 0.5], ["Se", "6c", 0, 0, 0.2445]], "relaxed_in": "r²SCAN+rVV10", "starting_structure": "a calculated one from the Alexandria database", "slab": {"atoms": 32, "thickness_A": 14.3, "surface_cell": {"a": 7.44, "b": 8.36, "gamma": 73.7}}}, "ground_state": {"method": "r²SCAN+rVV10", "program": "dft", "energy_above_hull_meV_per_atom": 162, "magnetic_order": "none"}, "notes_on_the_results": {"notes": ["The crystal has next to no gap, but the slab has one of 0.28 eV, and its Fermi level is taken at the middle of that. So its levels are unreliable, and aren't given as values.", "Another cut of this face, which the learned potential puts about as low or lower, wasn't calculated to the end or failed a check."]}, "run_times": {"this_property": ["The learned potential PET-OMat, first guess at the structure, which DFT may not use (4 atoms): 12 s on 4 vCPUs (AMD EPYC).", "The learned potential PET-OMat, screening and relaxations of candidate slabs, 3 runs (at most 112 atoms): from 30 s (1 face) to 1.7 min (13 faces) on 16 vCPUs, summing to 2.8 min.", "r²SCAN+rVV10 relaxation in a fixed cell, 3 runs (cell with vacuum): from 40 s (20 atoms, 45 k-points, 7 steps) to 84 s (32 atoms, 25 k-points, 7 steps) on 16 vCPUs (AMD EPYC), summing to 3.2 min.", "r²SCAN+rVV10 relaxation in a fixed cell (16 atoms, 45 k-points, cell with vacuum, 6 steps): 2.3 min on 4 vCPUs (Intel Xeon Platinum 8259CL).", "r²SCAN+rVV10 single point, 4 runs: from 27 s (20 atoms, 91 k-points, cell with vacuum) to 82 s (32 atoms, 56 k-points, cell with vacuum) on 16 vCPUs (AMD EPYC), summing to 3.7 min.", "r²SCAN+rVV10 single point, 3 runs: from 66 s (16 atoms, 104 k-points, cell with vacuum) to 2.6 min (8 atoms, 1,040 k-points) on 4 vCPUs, summing to 4.9 min.", "r²SCAN+rVV10 single point with band energies, 2 runs (cell with vacuum): 38 s (16 atoms, 104 k-points, bands at 26 k-points) and 88 s (32 atoms, 56 k-points, bands at 20 k-points) on 16 vCPUs (AMD EPYC).", "Together these used 3.6 vCPU-hours.", "These runs were for 4 cuts of its faces together."]}}